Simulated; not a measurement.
{"material": "CuTe on AlGaAs₂(110)", "family": "metallic compounds on III–V and II–VI semiconductors", "design": {"semiconductor": "AlGaAs2", "face": "(110)", "contact": "CuTe"}, "name": "CuTe on AlGaAs₂(110)", "semiconductor": "AlGaAs2", "semiconductor_face": "(110)", "contact": "CuTe", "contact_structure": "relaxed from COD 1526237", "contact_space_group": "Pmmn", "spin": "none, so any magnetic order is left out", "terminating_element": null, "segregated_element": null, "method": "Periodic cells of alternating semiconductor and contact, each with two interfaces and its own orientation of the contact, which takes the strain. The learned potential PET-MAD chose each cell's endings and arrangement. Our DFT code then relaxed all but the semiconductor's middle in r²SCAN (PAW, 480 eV). A barrier joins r²SCAN's Fermi level to the bulk's HSE06 band edges through the electrostatic potential in that middle, with spin–orbit coupling in the valence edge. It and the interface energy are means of the cell's two interfaces. The interface energy is against the bulk semiconductor and the strained contact, whose strain energy is the learned potential's, at the chemical potentials given, which are in the middle of any range that is left free, and against the pure element for any added atoms. That with no reservoir has each cell at the potentials that favour it least, of those that the two crystals allow with the difference between the two mixed elements held as given. A relaxation has settled once its forces are under 0.12 eV/Å and the next step promises under 0.03 eV, or once they are under 0.35 eV/Å and two steps have gained under 0.03 eV.", "check_against_measurements": {"summary": "This method failed its comparison with measurements on such contacts. Against 47 published barriers of cleanly laid contacts on III–V crystals, nearly all pure metals and two on an antimony-covered face, it was 0.30 eV off (root mean square), and 0.19 eV too low on average. The difference between two contacts on one crystal was 0.22 eV off, which is worse than the 0.17 eV of predicting none, though the difference between two semiconductors under one metal did beat that. These compounds, the ordered alloys and interface energies are unchecked. So these values are this method's, and aren't known to be a real contact's.", "properties": {}}, "notes": ["arsenic's chemical potential is against its layers as r²SCAN relaxed them, which lie much further apart than in grey arsenic", "every interface is clean and at 0 K; the search lets the outer 3 to 4 Å of each crystal mix, which for a reactive metal can take up most or all of the contact, as that may be only 11 Å thick", "the search is short and can miss the lowest arrangement, and the barriers have no image lowering or band bending", "the k-mesh is shifted to leave out the zone's centre, so states at a band's very edge aren't sampled; a negative barrier means that the Fermi level lies in the band, and its size is rough", "VASP supplied the band edges' small steps from the k-mesh to the true extrema, and the spin–orbit shift", "the two mixed elements' chemical potentials differ as the energies of formation of AlAs and GaAs do, or as nearly as the contact allows", "AlGaAs₂ is an ordered crystal, which stands for the alloy with equal parts", "a parent compound's calculated gap is 0.2 to 0.4 eV too narrow, so this crystal's is probably narrower than the real alloy's"], "caution": "Some of these results are doubtful; see the notes after them.", "electron_barrier_eV": 1.14, "hole_barrier_eV": 0.6, "hse06_band_gap_eV": 1.74, "interface_energy_J_per_m2": 0.71, "interface_energy_with_no_reservoir_J_per_m2": 0.81, "values_are": "means over the cells", "cells_without_a_result": 0, "barrier_standard_error_eV": 0.13, "barrier_standard_error_is": "from the difference between a cell's two interfaces", "chemical_potentials_against_the_elements_eV": {"Al": -0.79, "Ga": -0.45, "As": -0.45, "Cu": -0.08, "Te": -0.08}, "cells": [{"contact_face": "(010)", "contact_strains_percent": [1.2, -5.7], "area_angstrom2": 68.3, "formula": "Al21As41Cu22Ga22Te24", "electron_barrier_eV": 1.04, "hole_barrier_eV": 0.69, "interface_energy_J_per_m2": 0.66, "rough_electron_barriers_at_the_semiconductors_upper_and_lower_faces_from_the_field_in_its_middle_eV": [1.28, 0.81], "k_mesh": [4, 4, 1], "largest_force_eV_per_angstrom": 0.076, "relaxation_settled": true, "thickest_mixed_layer_angstrom": 2.0, "contact_atoms": 46, "contact_atoms_over_3.6_angstrom_from_the_semiconductors": 32, "structure_from_the_learned_potential": {"lattice_angstrom": [[4.015, 5.667, 0.0], [-8.029, 5.667, 0.0], [-3.443, -1.306, 44.54]], "species": ["Cu", "Cu", "Te", "Cu", "Te", "Te", "Te", "Cu", "Te", "Ga", "Cu", "Al", "As", "Al", "Te", "As", "Al", "As", "As", "As", "Ga", "Ga", "Ga", "Al", "Al", "Al", "As", "As", "As", "Ga", "As", "Ga", "As", "Ga", "As", "Al", "Al", "Al", "As", "As", "As", "Ga", "As", "Ga", "As", "Ga", "As", "Al", "Al", "Al", "As", "As", "As", "Ga", "As", "Ga", "As", "Ga", "As", "Al", "Al", "Al", "As", "As", "As", "Ga", "As", "Ga", "As", "Ga", "As", "As", "As", "As", "Al", "Al", "Al", "Ga", "Ga", "Ga", "As", "As", "As", "As", "As", "As", "Al", "Al", "Al", "Ga", "Ga", "As", "Ga", "As", "As", "Cu", "Te", "Cu", "Cu", "Te", "Te", "Cu", "Cu", "Te", "Te", "Cu", "Cu", "Cu", "Te", "Te", "Te", "Te", "Cu", "Cu", "Cu", "Te", "Te", "Te", "Cu", "Cu", "Cu", "Te", "Te", "Te", "Cu", "Cu", "Cu", "Te", "Te", "Te"], "cartesian_positions_angstrom": [[-2.583, 3.508, -17.911], [-5.878, 8.665, -16.222], [-4.191, 5.123, -16.662], [-2.855, 7.427, -16.698], [-0.342, 3.793, -16.36], [1.821, 7.302, -14.56], [-1.872, 7.179, -14.31], [0.011, 5.397, -14.337], [-6.054, 7.182, -14.195], [-3.955, 5.628, -14.079], [-0.226, 0.38, -13.847], [-1.927, 2.805, -12.187], [-0.018, 4.328, -12.207], [-1.864, 8.462, -12.042], [-4.03, 9.955, -12.104], [-3.934, 4.245, -12.066], [1.814, 2.821, -11.948], [1.981, 7.105, -10.104], [-1.973, 7.071, -10.043], [-6.007, 7.074, -9.988], [0.011, 5.6, -10.115], [-3.986, 5.667, -10.05], [-4.037, 11.416, -9.88], [-2.006, 2.818, -8.055], [-1.99, 8.493, -8.032], [-6.037, 8.509, -8.003], [-0.007, 4.246, -8.05], [-4.004, 4.244, -8.044], [-4.014, 9.885, -7.992], [-4.015, 5.667, -6.022], [-2.007, 7.089, -6.022], [4.015, 5.667, -6.022], [-6.022, 7.089, -6.022], [0.0, 5.667, -6.022], [-2.007, 1.422, -6.022], [-2.007, 8.5, -4.015], [2.007, 2.833, -4.015], [-2.007, 2.833, -4.015], [-4.015, 4.245, -4.015], [-4.015, 9.911, -4.015], [0.0, 4.245, -4.015], [-4.015, 5.667, -2.007], [-2.007, 7.089, -2.007], [4.015, 5.667, -2.007], [-6.022, 7.089, -2.007], [0.0, 5.667, -2.007], [-2.007, 1.422, -2.007], [-2.007, 8.5, 0.0], [-6.022, 8.5, 0.0], [-2.007, 2.833, 0.0], [-4.015, 4.245, 0.0], [-4.015, 9.911, 0.0], [0.0, 4.245, 0.0], [-4.015, 5.667, 2.007], [-2.007, 7.089, 2.007], [4.015, 5.667, 2.007], [-6.022, 7.089, 2.007], [0.0, 5.667, 2.007], [-2.007, 1.422, 2.007], [-2.007, 8.5, 4.015], [-6.022, 8.5, 4.015], [-2.007, 2.833, 4.015], [-4.015, 4.245, 4.015], [-4.015, 9.911, 4.015], [0.0, 4.245, 4.015], [-4.015, 5.667, 6.022], [-2.007, 7.089, 6.022], [4.015, 5.667, 6.022], [-6.022, 7.089, 6.022], [0.0, 5.667, 6.022], [-2.007, 1.422, 6.022], [-4.018, 9.905, 8.018], [-0.007, 4.242, 8.023], [-4.02, 4.251, 8.039], [-2.01, 8.495, 8.047], [-2.015, 2.833, 8.031], [-6.028, 8.503, 8.035], [-4.014, 11.333, 10.021], [-4.022, 5.667, 10.065], [-0.02, 5.655, 10.038], [1.994, 7.075, 10.021], [-2.011, 7.093, 10.062], [-6.03, 7.104, 10.048], [-3.994, 9.863, 11.994], [-0.045, 4.219, 12.044], [-4.03, 4.256, 12.08], [-1.992, 8.44, 12.14], [-2.05, 2.816, 12.04], [-6.038, 8.51, 12.075], [-3.964, 11.399, 13.865], [-0.141, 5.826, 13.896], [1.982, 7.031, 14.004], [-3.958, 5.816, 14.01], [-2.011, 7.296, 14.304], [-6.012, 7.173, 14.11], [-2.105, 2.896, 15.713], [-0.216, 9.818, 16.192], [-0.09, 1.535, 16.169], [2.033, 2.814, 16.07], [-4.108, 10.199, 16.285], [-0.06, 4.253, 16.211], [-2.158, 10.477, 17.962], [3.657, 6.076, 18.401], [1.889, 1.814, 18.449], [-3.062, 5.935, 18.075], [-0.051, 2.328, 20.092], [-2.984, 4.046, 19.964], [-4.893, 5.716, 19.934], [1.535, 7.21, 19.544], [-1.788, 8.831, 19.992], [3.756, 4.467, 20.404], [-0.568, 4.822, 19.099], [2.274, 7.979, 22.029], [-0.445, 9.889, 22.03], [4.493, 6.144, 22.196], [0.843, 3.05, 22.403], [-1.945, 5.106, 22.116], [-4.801, 6.915, 22.192], [-0.303, 1.701, 24.35], [-2.8, 3.611, 24.014], [-5.727, 5.38, 24.036], [1.149, 6.656, 24.022], [-1.457, 8.435, 24.049], [3.796, 4.639, 24.21], [1.961, 8.054, 26.104], [-0.331, 9.658, 26.088], [3.799, 5.888, 26.401], [0.53, 2.674, 26.807], [-1.974, 5.107, 26.035], [-4.569, 6.593, 26.042]]}, "structure_relaxed_in_r2scan": {"lattice_angstrom": [[4.015, 5.667, 0.0], [-8.029, 5.667, 0.0], [-3.244, -0.976, 44.647]], "species": ["Cu", "Cu", "Te", "Cu", "Te", "Te", "Te", "Cu", "Te", "Ga", "Cu", "Al", "As", "Al", "Te", "As", "Al", "As", "As", "As", "Ga", "Ga", "Ga", "Al", "Al", "Al", "As", "As", "As", "Ga", "As", "Ga", "As", "Ga", "As", "Al", "Al", "Al", "As", "As", "As", "Ga", "As", "Ga", "As", "Ga", "As", "Al", "Al", "Al", "As", "As", "As", "Ga", "As", "Ga", "As", "Ga", "As", "Al", "Al", "Al", "As", "As", "As", "Ga", "As", "Ga", "As", "Ga", "As", "As", "As", "As", "Al", "Al", "Al", "Ga", "Ga", "Ga", "As", "As", "As", "As", "As", "As", "Al", "Al", "Al", "Ga", "Ga", "As", "Ga", "As", "As", "Cu", "Te", "Cu", "Cu", "Te", "Te", "Cu", "Cu", "Te", "Te", "Cu", "Cu", "Cu", "Te", "Te", "Te", "Te", "Cu", "Cu", "Cu", "Te", "Te", "Te", "Cu", "Cu", "Cu", "Te", "Te", "Te", "Cu", "Cu", "Cu", "Te", "Te", "Te"], "cartesian_positions_angstrom": [[-2.851, 3.332, -17.979], [-5.953, 8.522, -16.253], [-4.352, 4.959, -16.648], [-3.12, 7.425, -16.65], [-0.453, 3.663, -16.346], [1.858, 7.289, -14.532], [-1.905, 7.16, -14.364], [-0.031, 5.351, -14.378], [-6.046, 7.148, -14.162], [-3.961, 5.558, -14.115], [-0.209, 0.364, -13.794], [-1.91, 2.827, -12.163], [-0.009, 4.354, -12.204], [-1.859, 8.412, -12.07], [-4.021, 9.93, -12.078], [-3.947, 4.221, -12.059], [1.804, 2.819, -11.942], [1.989, 7.108, -10.092], [-1.979, 7.065, -10.043], [-6.005, 7.069, -9.985], [0.015, 5.612, -10.113], [-3.99, 5.652, -10.06], [-4.034, 11.412, -9.871], [-2.003, 2.826, -8.05], [-1.985, 8.491, -8.037], [-6.035, 8.51, -8.004], [-0.001, 4.257, -8.049], [-4.003, 4.252, -8.039], [-4.009, 9.887, -7.988], [-4.015, 5.667, -6.022], [-2.007, 7.089, -6.022], [4.015, 5.667, -6.022], [-6.022, 7.089, -6.022], [0.0, 5.667, -6.022], [-2.007, 1.422, -6.022], [-2.007, 8.5, -4.015], [2.007, 2.833, -4.015], [-2.007, 2.833, -4.015], [-4.015, 4.245, -4.015], [-4.015, 9.911, -4.015], [0.0, 4.245, -4.015], [-4.015, 5.667, -2.007], [-2.007, 7.089, -2.007], [4.015, 5.667, -2.007], [-6.022, 7.089, -2.007], [0.0, 5.667, -2.007], [-2.007, 1.422, -2.007], [-2.007, 8.5, 0.0], [-6.022, 8.5, 0.0], [-2.007, 2.833, 0.0], [-4.015, 4.245, 0.0], [-4.015, 9.911, 0.0], [0.0, 4.245, 0.0], [-4.015, 5.667, 2.007], [-2.007, 7.089, 2.007], [4.015, 5.667, 2.007], [-6.022, 7.089, 2.007], [0.0, 5.667, 2.007], [-2.007, 1.422, 2.007], [-2.007, 8.5, 4.015], [-6.022, 8.5, 4.015], [-2.007, 2.833, 4.015], [-4.015, 4.245, 4.015], [-4.015, 9.911, 4.015], [0.0, 4.245, 4.015], [-4.015, 5.667, 6.022], [-2.007, 7.089, 6.022], [4.015, 5.667, 6.022], [-6.022, 7.089, 6.022], [0.0, 5.667, 6.022], [-2.007, 1.422, 6.022], [-4.019, 9.914, 8.021], [-0.009, 4.237, 8.014], [-4.022, 4.255, 8.031], [-2.011, 8.498, 8.041], [-2.021, 2.832, 8.026], [-6.026, 8.498, 8.034], [-4.017, 11.336, 10.025], [-4.024, 5.672, 10.046], [-0.022, 5.657, 10.016], [1.99, 7.073, 10.015], [-2.011, 7.092, 10.054], [-6.032, 7.101, 10.047], [-3.996, 9.874, 11.998], [-0.039, 4.223, 12.021], [-4.035, 4.254, 12.048], [-2.002, 8.444, 12.122], [-2.049, 2.821, 12.02], [-6.035, 8.513, 12.069], [-3.951, 11.389, 13.894], [-0.156, 5.85, 13.844], [1.982, 7.008, 13.966], [-3.953, 5.797, 13.976], [-2.028, 7.301, 14.287], [-5.994, 7.161, 14.096], [-2.145, 2.888, 15.659], [-0.187, 9.827, 16.177], [-0.131, 1.521, 16.198], [2.031, 2.797, 16.052], [-4.151, 10.194, 16.334], [-0.098, 4.217, 16.123], [-2.154, 10.418, 17.95], [3.524, 6.068, 18.414], [1.806, 1.74, 18.416], [-3.041, 6.088, 18.041], [0.092, 1.923, 20.286], [-2.931, 4.071, 19.928], [-4.813, 5.737, 19.881], [1.563, 7.215, 19.75], [-1.718, 8.891, 20.02], [3.804, 4.531, 20.522], [-0.615, 4.917, 18.888], [2.36, 7.697, 22.216], [-0.418, 9.919, 22.091], [4.65, 6.193, 22.342], [0.7, 3.214, 22.372], [-1.913, 5.051, 22.131], [-4.733, 6.868, 22.203], [-0.251, 1.799, 24.427], [-2.747, 3.609, 24.056], [-5.668, 5.386, 24.124], [1.112, 6.623, 24.216], [-1.441, 8.43, 24.125], [3.82, 4.73, 24.29], [1.963, 8.084, 26.178], [-0.292, 9.701, 26.091], [3.809, 6.012, 26.502], [0.549, 2.869, 26.752], [-1.996, 5.128, 26.213], [-4.612, 6.655, 26.13]]}}, {"contact_face": "(001)", "contact_strains_percent": [5.5, -5.1], "area_angstrom2": 91.0, "formula": "Al28As50Cu24Ga24Te29", "electron_barrier_eV": 1.25, "hole_barrier_eV": 0.48, "interface_energy_J_per_m2": 0.56, "rough_electron_barriers_at_the_semiconductors_upper_and_lower_faces_from_the_field_in_its_middle_eV": [1.38, 1.13], "k_mesh": [4, 2, 1], "largest_force_eV_per_angstrom": 0.096, "relaxation_settled": true, "thickest_mixed_layer_angstrom": 0.2, "contact_atoms": 53, "contact_atoms_over_3.6_angstrom_from_the_semiconductors": 36, "structure_from_the_learned_potential": {"lattice_angstrom": [[-8.029, 0.0, 0.0], [-4.015, -11.333, 0.0], [-1.816, 3.795, 41.006]], "species": ["Cu", "Te", "Cu", "Cu", "Te", "Te", "Te", "Te", "Cu", "Cu", "Te", "Cu", "Te", "Al", "Al", "As", "Al", "Al", "As", "As", "As", "As", "As", "Ga", "As", "Ga", "Ga", "Ga", "Al", "Al", "Al", "Al", "As", "As", "As", "As", "Ga", "As", "Ga", "As", "Ga", "As", "Ga", "As", "Al", "Al", "Al", "Al", "As", "As", "As", "As", "Ga", "As", "Ga", "As", "Ga", "As", "Ga", "As", "Al", "Al", "Al", "Al", "As", "As", "As", "As", "Ga", "As", "Ga", "As", "Ga", "As", "Ga", "As", "Al", "Al", "Al", "Al", "As", "As", "As", "As", "Ga", "As", "Ga", "As", "Ga", "As", "Ga", "As", "As", "As", "As", "As", "Al", "Al", "Al", "Al", "Ga", "Ga", "As", "Ga", "Ga", "As", "As", "As", "As", "Al", "As", "Al", "As", "Al", "Al", "Te", "Cu", "Te", "Cu", "Te", "Te", "Te", "Te", "Te", "Te", "Cu", "Cu", "Te", "Te", "Te", "Te", "Te", "Te", "Te", "Cu", "Cu", "Cu", "Cu", "Cu", "Cu", "Cu", "Cu", "Cu", "Cu", "Cu", "Cu", "Cu", "Cu", "Te", "Te", "Te", "Te", "Te", "Te", "Te"], "cartesian_positions_angstrom": [[-8.061, -10.458, -19.059], [-1.673, -2.04, -15.785], [-1.819, -7.057, -17.322], [-7.598, -3.363, -16.014], [-3.766, -7.806, -15.863], [-10.787, -9.986, -14.379], [-5.614, -3.915, -14.582], [-2.051, -4.311, -14.167], [-7.732, -5.096, -13.992], [-4.128, -5.968, -14.172], [-7.067, -10.618, -13.641], [-4.723, -11.659, -14.074], [-8.128, -7.043, -12.296], [-5.944, -2.686, -12.244], [-10.347, -8.628, -12.127], [-4.201, -7.132, -12.126], [-1.868, -2.783, -11.98], [-6.081, -8.728, -11.98], [-7.954, -1.374, -12.107], [-3.826, -1.272, -12.001], [-5.968, -4.164, -10.178], [-10.017, -9.925, -10.056], [-2.079, -4.27, -10.059], [-4.086, -5.746, -10.103], [-5.978, -9.952, -9.907], [-8.025, -5.551, -10.032], [-7.986, -0.072, -10.044], [-3.976, 0.019, -9.938], [-10.024, -8.487, -8.049], [-2.019, -2.857, -8.036], [-6.029, -2.866, -8.062], [-6.001, -8.471, -7.99], [-8.006, -7.06, -8.068], [-4.008, -7.078, -8.034], [-4.034, -1.456, -8.001], [-8.028, -1.453, -8.019], [-8.029, -5.667, -6.022], [-10.037, -9.911, -6.022], [-4.015, -5.667, -6.022], [-6.022, -9.911, -6.022], [-4.015, 0.0, -6.022], [-6.022, -4.245, -6.022], [0.0, 0.0, -6.022], [-2.007, -4.245, -6.022], [-10.037, -8.5, -4.015], [-6.022, -8.5, -4.015], [-6.022, -2.833, -4.015], [-2.007, -2.833, -4.015], [-8.029, -7.089, -4.015], [-4.015, -7.089, -4.015], [-4.015, -1.422, -4.015], [-8.029, -1.422, -4.015], [-8.029, -5.667, -2.007], [-10.037, -9.911, -2.007], [-4.015, -5.667, -2.007], [-6.022, -9.911, -2.007], [-4.015, 0.0, -2.007], [-6.022, -4.245, -2.007], [0.0, 0.0, -2.007], [-2.007, -4.245, -2.007], [-10.037, -8.5, 0.0], [-6.022, -8.5, 0.0], [-6.022, -2.833, 0.0], [-2.007, -2.833, 0.0], [-8.029, -7.089, 0.0], [-4.015, -7.089, 0.0], [-4.015, -1.422, 0.0], [-8.029, -1.422, 0.0], [-8.029, -5.667, 2.007], [-10.037, -9.911, 2.007], [-4.015, -5.667, 2.007], [-6.022, -9.911, 2.007], [-4.015, 0.0, 2.007], [-6.022, -4.245, 2.007], [0.0, 0.0, 2.007], [-2.007, -4.245, 2.007], [-10.037, -8.5, 4.015], [-6.022, -8.5, 4.015], [-6.022, -2.833, 4.015], [-2.007, -2.833, 4.015], [-8.029, -7.089, 4.015], [-4.015, -7.089, 4.015], [-4.015, -1.422, 4.015], [-8.029, -1.422, 4.015], [-8.029, -5.667, 6.022], [-10.037, -9.911, 6.022], [-4.015, -5.667, 6.022], [-6.022, -9.911, 6.022], [-4.015, 0.0, 6.022], [-6.022, -4.245, 6.022], [0.0, 0.0, 6.022], [-2.007, -4.245, 6.022], [-4.017, -1.461, 7.977], [-8.03, -1.414, 8.03], [-3.997, -7.082, 8.019], [-8.037, -7.101, 8.025], [-10.035, -8.525, 8.073], [-1.989, -2.841, 8.056], [-6.044, -2.84, 8.027], [-6.014, -8.498, 8.047], [-4.013, 0.007, 9.928], [-4.005, -5.567, 9.941], [-10.036, -9.918, 10.114], [-8.008, -0.042, 10.086], [-8.085, -5.741, 10.088], [-6.08, -4.27, 10.02], [-6.003, -9.939, 10.043], [-1.978, -4.179, 10.123], [-3.967, -1.521, 11.85], [-9.871, -8.741, 12.331], [-7.983, -1.306, 12.17], [-6.081, -2.825, 11.986], [-8.059, -7.099, 12.153], [-1.863, -2.841, 12.262], [-6.051, -8.44, 11.978], [-3.952, -6.892, 12.169], [-7.92, -5.781, 14.094], [-8.502, -11.005, 13.606], [-7.138, -0.107, 14.039], [-1.997, -4.308, 14.467], [-5.84, -4.216, 14.217], [-5.734, -9.661, 14.396], [-6.703, -2.024, 15.734], [-2.943, -9.006, 14.897], [-7.489, -7.753, 15.653], [-1.001, -2.842, 16.248], [-1.57, -4.222, 18.419], [-7.829, -9.937, 18.568], [1.551, -0.113, 18.505], [-1.326, -1.662, 18.552], [-6.913, -4.952, 18.292], [-4.251, -3.388, 18.384], [-1.958, -6.754, 18.364], [-5.006, -8.505, 18.427], [-0.906, -8.282, 20.255], [-3.736, -9.905, 20.194], [-2.855, -0.294, 20.225], [-0.142, -3.348, 20.241], [-5.151, -1.725, 20.147], [-3.222, -5.135, 20.065], [-5.926, -6.703, 20.017], [-9.256, -10.681, 20.779], [0.365, -0.938, 20.7], [-2.864, -2.754, 20.662], [-0.261, -5.861, 20.242], [-5.651, -4.211, 20.565], [-3.575, -7.539, 20.406], [-6.323, -9.154, 20.681], [-2.447, -9.124, 22.385], [-5.205, -10.861, 22.301], [-3.944, -0.98, 22.488], [-1.597, -4.197, 22.402], [1.327, -2.638, 22.302], [-4.527, -5.913, 22.231], [-7.318, -7.36, 22.273]]}, "structure_relaxed_in_r2scan": {"lattice_angstrom": [[-8.029, 0.0, 0.0], [-4.015, -11.333, 0.0], [-1.708, 3.857, 41.016]], "species": ["Cu", "Te", "Cu", "Cu", "Te", "Te", "Te", "Te", "Cu", "Cu", "Te", "Cu", "Te", "Al", "Al", "As", "Al", "Al", "As", "As", "As", "As", "As", "Ga", "As", "Ga", "Ga", "Ga", "Al", "Al", "Al", "Al", "As", "As", "As", "As", "Ga", "As", "Ga", "As", "Ga", "As", "Ga", "As", "Al", "Al", "Al", "Al", "As", "As", "As", "As", "Ga", "As", "Ga", "As", "Ga", "As", "Ga", "As", "Al", "Al", "Al", "Al", "As", "As", "As", "As", "Ga", "As", "Ga", "As", "Ga", "As", "Ga", "As", "Al", "Al", "Al", "Al", "As", "As", "As", "As", "Ga", "As", "Ga", "As", "Ga", "As", "Ga", "As", "As", "As", "As", "As", "Al", "Al", "Al", "Al", "Ga", "Ga", "As", "Ga", "Ga", "As", "As", "As", "As", "Al", "As", "Al", "As", "Al", "Al", "Te", "Cu", "Te", "Cu", "Te", "Te", "Te", "Te", "Te", "Te", "Cu", "Cu", "Te", "Te", "Te", "Te", "Te", "Te", "Te", "Cu", "Cu", "Cu", "Cu", "Cu", "Cu", "Cu", "Cu", "Cu", "Cu", "Cu", "Cu", "Cu", "Cu", "Te", "Te", "Te", "Te", "Te", "Te", "Te"], "cartesian_positions_angstrom": [[-8.145, -10.51, -18.859], [-1.524, -1.932, -15.795], [-2.475, -7.397, -18.116], [-7.383, -3.042, -16.266], [-3.76, -7.758, -15.849], [-10.706, -9.94, -14.447], [-5.76, -3.987, -14.584], [-2.016, -4.231, -14.179], [-7.789, -5.163, -13.801], [-4.055, -5.896, -14.165], [-7.029, -10.651, -13.656], [-4.639, -11.542, -14.046], [-8.111, -7.097, -12.225], [-5.953, -2.695, -12.264], [-10.342, -8.627, -12.14], [-4.185, -7.106, -12.142], [-1.842, -2.786, -11.97], [-6.038, -8.748, -11.982], [-7.948, -1.348, -12.087], [-3.821, -1.291, -12.0], [-5.962, -4.162, -10.184], [-10.033, -9.926, -10.065], [-2.073, -4.284, -10.05], [-4.083, -5.756, -10.099], [-5.968, -9.966, -9.903], [-8.01, -5.552, -10.0], [-7.979, -0.079, -10.017], [-3.986, 0.024, -9.945], [-10.031, -8.492, -8.056], [-2.016, -2.855, -8.036], [-6.019, -2.864, -8.063], [-5.996, -8.472, -7.991], [-8.01, -7.063, -8.052], [-4.003, -7.07, -8.025], [-4.024, -1.445, -8.002], [-8.024, -1.46, -8.005], [-8.029, -5.667, -6.022], [-10.037, -9.911, -6.022], [-4.015, -5.667, -6.022], [-6.022, -9.911, -6.022], [-4.015, 0.0, -6.022], [-6.022, -4.245, -6.022], [0.0, 0.0, -6.022], [-2.007, -4.245, -6.022], [-10.037, -8.5, -4.015], [-6.022, -8.5, -4.015], [-6.022, -2.833, -4.015], [-2.007, -2.833, -4.015], [-8.029, -7.089, -4.015], [-4.015, -7.089, -4.015], [-4.015, -1.422, -4.015], [-8.029, -1.422, -4.015], [-8.029, -5.667, -2.007], [-10.037, -9.911, -2.007], [-4.015, -5.667, -2.007], [-6.022, -9.911, -2.007], [-4.015, 0.0, -2.007], [-6.022, -4.245, -2.007], [0.0, 0.0, -2.007], [-2.007, -4.245, -2.007], [-10.037, -8.5, 0.0], [-6.022, -8.5, 0.0], [-6.022, -2.833, 0.0], [-2.007, -2.833, 0.0], [-8.029, -7.089, 0.0], [-4.015, -7.089, 0.0], [-4.015, -1.422, 0.0], [-8.029, -1.422, 0.0], [-8.029, -5.667, 2.007], [-10.037, -9.911, 2.007], [-4.015, -5.667, 2.007], [-6.022, -9.911, 2.007], [-4.015, 0.0, 2.007], [-6.022, -4.245, 2.007], [0.0, 0.0, 2.007], [-2.007, -4.245, 2.007], [-10.037, -8.5, 4.015], [-6.022, -8.5, 4.015], [-6.022, -2.833, 4.015], [-2.007, -2.833, 4.015], [-8.029, -7.089, 4.015], [-4.015, -7.089, 4.015], [-4.015, -1.422, 4.015], [-8.029, -1.422, 4.015], [-8.029, -5.667, 6.022], [-10.037, -9.911, 6.022], [-4.015, -5.667, 6.022], [-6.022, -9.911, 6.022], [-4.015, 0.0, 6.022], [-6.022, -4.245, 6.022], [0.0, 0.0, 6.022], [-2.007, -4.245, 6.022], [-4.012, -1.444, 7.988], [-8.029, -1.402, 8.022], [-3.998, -7.089, 8.013], [-8.038, -7.103, 8.022], [-10.034, -8.526, 8.073], [-1.982, -2.833, 8.054], [-6.045, -2.828, 8.018], [-6.016, -8.5, 8.047], [-4.011, 0.006, 9.95], [-3.994, -5.564, 9.922], [-10.04, -9.919, 10.126], [-8.006, -0.043, 10.07], [-8.076, -5.734, 10.064], [-6.073, -4.277, 9.991], [-5.997, -9.939, 10.05], [-1.966, -4.183, 10.122], [-3.936, -1.555, 11.845], [-9.92, -8.718, 12.321], [-7.968, -1.312, 12.151], [-6.065, -2.829, 11.956], [-8.063, -7.101, 12.112], [-1.841, -2.854, 12.27], [-6.051, -8.438, 11.98], [-3.966, -6.877, 12.165], [-7.935, -5.743, 14.04], [-8.511, -11.102, 13.622], [-7.093, -0.19, 14.045], [-1.998, -4.291, 14.506], [-5.824, -4.246, 14.174], [-5.756, -9.616, 14.437], [-6.715, -2.084, 15.715], [-2.902, -9.08, 14.871], [-7.536, -7.706, 15.61], [-0.997, -2.885, 16.324], [-1.757, -4.167, 18.485], [-7.788, -9.889, 18.493], [1.642, -0.032, 18.484], [-1.312, -1.646, 18.593], [-7.031, -4.914, 18.409], [-4.369, -3.397, 18.354], [-1.881, -6.707, 18.403], [-4.981, -8.446, 18.457], [-0.798, -8.226, 20.23], [-3.732, -9.922, 20.154], [-2.994, -0.383, 20.113], [-0.18, -3.337, 20.275], [-5.206, -1.744, 20.138], [-3.554, -5.237, 19.922], [-5.851, -6.654, 20.07], [-9.208, -10.678, 20.772], [0.419, -0.951, 20.596], [-2.956, -2.876, 20.658], [-0.203, -5.788, 20.481], [-5.708, -4.205, 20.711], [-3.387, -7.579, 20.401], [-6.395, -9.175, 20.648], [-2.376, -9.132, 22.368], [-5.192, -10.899, 22.182], [-3.891, -0.954, 22.466], [-1.589, -4.152, 22.443], [1.291, -2.529, 22.352], [-4.438, -6.077, 22.313], [-7.293, -7.394, 22.327]]}}, {"contact_face": "(001)", "contact_strains_percent": [1.2, -3.8], "area_angstrom2": 113.8, "formula": "Al36As65Cu33Ga31Te36", "electron_barrier_eV": 1.13, "hole_barrier_eV": 0.61, "interface_energy_J_per_m2": 0.9, "rough_electron_barriers_at_the_semiconductors_upper_and_lower_faces_from_the_field_in_its_middle_eV": [0.85, 1.41], "k_mesh": [4, 2, 1], "largest_force_eV_per_angstrom": 0.092, "relaxation_settled": true, "thickest_mixed_layer_angstrom": 1.7, "contact_atoms": 69, "contact_atoms_over_3.6_angstrom_from_the_semiconductors": 42, "structure_from_the_learned_potential": {"lattice_angstrom": [[-8.029, 5.667, 0.0], [-4.015, -11.333, 0.0], [-2.061, -3.623, 41.271]], "species": ["Cu", "Cu", "Cu", "Te", "Cu", "Te", "Te", "Te", "Ga", "Te", "Te", "Te", "Cu", "Te", "Te", "Cu", "Cu", "Cu", "Cu", "As", "As", "Al", "As", "Al", "As", "As", "Al", "Al", "Al", "As", "As", "As", "As", "As", "Ga", "Ga", "Ga", "Ga", "Ga", "Al", "Al", "Al", "Al", "Al", "As", "As", "As", "As", "As", "Ga", "As", "Ga", "As", "Ga", "As", "Ga", "As", "Ga", "As", "Al", "Al", "Al", "Al", "Al", "As", "As", "As", "As", "As", "Ga", "As", "Ga", "As", "Ga", "As", "Ga", "As", "Ga", "As", "Al", "Al", "Al", "Al", "Al", "As", "As", "As", "As", "As", "Ga", "As", "Ga", "As", "Ga", "As", "Ga", "As", "Ga", "As", "Al", "Al", "Al", "Al", "Al", "As", "As", "As", "As", "As", "Ga", "As", "Ga", "As", "Ga", "As", "Ga", "As", "Ga", "As", "As", "As", "As", "As", "As", "Al", "Al", "Al", "Al", "Al", "Ga", "Ga", "Ga", "As", "As", "Ga", "Ga", "As", "As", "As", "As", "As", "Al", "As", "As", "As", "Al", "Al", "Al", "Al", "Cu", "Te", "Te", "Cu", "Cu", "Te", "Te", "Te", "Te", "Te", "Cu", "Te", "Te", "Al", "Cu", "Te", "Te", "Te", "Te", "Te", "Te", "Te", "Te", "Te", "Cu", "Cu", "Cu", "Cu", "Cu", "Cu", "Cu", "Cu", "Cu", "Cu", "Cu", "Cu", "Cu", "Cu", "Cu", "Cu", "Cu", "Cu", "Cu", "Te", "Te", "Te", "Te", "Te", "Te", "Te", "Te", "Te"], "cartesian_positions_angstrom": [[-9.94, -5.967, -19.168], [-7.746, -2.807, -19.264], [-4.407, -0.763, -16.83], [-3.725, -4.428, -16.033], [-5.881, 3.206, -15.925], [-8.589, -1.957, -15.992], [-8.335, 3.801, -16.078], [-7.402, -7.653, -15.905], [-5.928, -1.778, -15.279], [-1.615, -4.115, -14.235], [-9.936, -4.15, -14.36], [-2.277, 1.454, -14.373], [-4.245, -0.268, -14.277], [-6.15, 1.451, -14.116], [-6.124, -4.24, -14.033], [-8.133, -5.941, -14.149], [-8.07, 5.619, -14.3], [-7.941, -0.373, -14.12], [-3.932, -5.538, -13.769], [-8.035, 4.455, -12.187], [-4.038, -1.363, -12.16], [-1.992, -2.636, -11.951], [-7.998, -1.42, -12.016], [-9.987, -2.81, -12.023], [-8.049, -7.033, -12.064], [-3.985, -7.112, -12.097], [-6.071, -8.446, -12.062], [-6.073, 2.98, -11.948], [-5.992, -2.768, -11.805], [-2.005, -4.232, -10.068], [-6.041, 1.446, -10.033], [-2.011, 1.442, -10.072], [-10.023, -4.251, -10.041], [-5.995, -4.311, -9.948], [-4.019, 0.027, -10.11], [-3.987, -5.726, -10.065], [-8.028, 0.005, -10.039], [-8.031, 5.693, -10.066], [-8.036, -5.693, -10.033], [-2.019, -2.827, -8.042], [-10.028, -2.839, -8.036], [-6.022, -8.501, -8.045], [-6.01, -2.82, -8.013], [-6.031, 2.842, -8.024], [-4.015, -1.393, -8.06], [-8.027, -1.416, -8.02], [-8.039, 4.256, -8.045], [-4.002, -7.1, -8.018], [-8.033, -7.097, -8.009], [-8.029, -5.667, -6.022], [-6.022, 1.422, -6.022], [-8.029, 0.0, -6.022], [-10.037, -4.245, -6.022], [-4.015, -5.667, -6.022], [-6.022, -9.911, -6.022], [-4.015, 0.0, -6.022], [-6.022, -4.245, -6.022], [0.0, 0.0, -6.022], [-2.007, -4.245, -6.022], [-6.022, 2.833, -4.015], [-10.037, -2.833, -4.015], [-6.022, -8.5, -4.015], [-6.022, -2.833, -4.015], [-2.007, -2.833, -4.015], [-8.029, -7.089, -4.015], [-8.029, -1.422, -4.015], [-4.015, -7.089, -4.015], [-4.015, -1.422, -4.015], [-8.029, 4.245, -4.015], [-8.029, -5.667, -2.007], [-6.022, 1.422, -2.007], [-8.029, 0.0, -2.007], [-10.037, -4.245, -2.007], [-4.015, -5.667, -2.007], [-6.022, -9.911, -2.007], [-4.015, 0.0, -2.007], [-6.022, -4.245, -2.007], [0.0, 0.0, -2.007], [-2.007, -4.245, -2.007], [-6.022, 2.833, 0.0], [-10.037, -2.833, 0.0], [-6.022, -8.5, 0.0], [-6.022, -2.833, 0.0], [-2.007, -2.833, 0.0], [-8.029, -7.089, 0.0], [-8.029, -1.422, 0.0], [-4.015, -7.089, 0.0], [-4.015, -1.422, 0.0], [-8.029, 4.245, 0.0], [-8.029, -5.667, 2.007], [-6.022, 1.422, 2.007], [-8.029, 0.0, 2.007], [-10.037, -4.245, 2.007], [-4.015, -5.667, 2.007], [-6.022, -9.911, 2.007], [-4.015, 0.0, 2.007], [-6.022, -4.245, 2.007], [0.0, 0.0, 2.007], [-2.007, -4.245, 2.007], [-6.022, 2.833, 4.015], [-10.037, -2.833, 4.015], [-6.022, -8.5, 4.015], [-6.022, -2.833, 4.015], [-2.007, -2.833, 4.015], [-8.029, -7.089, 4.015], [-8.029, -1.422, 4.015], [-4.015, -7.089, 4.015], [-4.015, -1.422, 4.015], [-8.029, 4.245, 4.015], [-8.029, -5.667, 6.022], [-6.022, 1.422, 6.022], [-8.029, 0.0, 6.022], [-10.037, -4.245, 6.022], [-4.015, -5.667, 6.022], [-6.022, -9.911, 6.022], [-4.015, 0.0, 6.022], [-6.022, -4.245, 6.022], [0.0, 0.0, 6.022], [-2.007, -4.245, 6.022], [-8.037, -1.452, 7.977], [-4.02, -7.11, 8.008], [-8.041, -7.11, 8.014], [-8.034, 4.228, 8.012], [-3.997, -1.404, 8.075], [-2.006, -2.839, 8.05], [-6.005, -2.827, 8.022], [-10.05, -2.854, 8.035], [-6.035, -8.516, 8.05], [-6.026, 2.808, 8.056], [-8.103, 0.025, 9.894], [-3.966, -5.633, 9.936], [-8.054, -5.695, 10.005], [-2.016, -4.187, 10.114], [-6.029, -4.28, 10.004], [-8.055, 5.616, 10.024], [-3.958, 0.029, 10.096], [-10.077, -4.289, 10.052], [-6.026, 1.347, 10.091], [-1.974, 1.474, 10.134], [-8.117, -1.541, 11.773], [-3.901, -1.555, 12.025], [-6.003, -2.815, 11.942], [-3.986, -7.041, 11.952], [-8.044, 4.191, 11.987], [-8.07, -6.968, 12.072], [-10.092, -2.947, 12.097], [-1.868, -3.149, 12.441], [-5.998, 2.86, 12.003], [-6.096, -8.367, 12.132], [-10.189, -6.556, 13.604], [-8.541, 0.131, 13.681], [-3.5, -5.193, 13.785], [-8.036, -5.502, 13.963], [-0.434, -0.177, 13.941], [-6.19, -3.772, 14.365], [-4.216, -0.993, 14.665], [-10.219, -4.115, 14.508], [-5.712, -9.405, 14.496], [-6.25, 2.31, 14.748], [-8.915, -7.208, 15.817], [-1.719, -2.157, 15.099], [-6.544, -6.429, 15.901], [-3.932, 1.519, 15.832], [-8.509, -4.809, 16.472], [-4.767, -5.16, 18.522], [-2.905, -1.903, 18.546], [-4.427, -10.341, 18.265], [-10.181, -1.187, 18.283], [-8.051, 1.874, 18.478], [-9.863, -6.492, 18.262], [-7.381, -3.306, 18.377], [-5.354, -0.129, 18.332], [-6.972, -8.505, 18.301], [-9.944, -3.842, 18.431], [-5.873, -6.783, 20.147], [-3.952, -3.511, 20.289], [-1.634, -0.357, 20.178], [-3.618, -8.361, 19.8], [-8.939, 0.156, 20.159], [-7.006, 3.473, 20.206], [-8.631, -5.003, 20.198], [-6.411, -1.688, 20.237], [-4.02, 1.236, 20.113], [-3.371, -6.028, 20.611], [-1.456, -2.842, 20.487], [-11.364, -5.127, 20.605], [-8.944, -2.379, 20.419], [-6.478, 0.829, 20.439], [-8.388, -7.568, 20.28], [-6.294, -4.227, 20.628], [-3.968, -1.14, 20.893], [-5.746, -9.259, 20.687], [-4.374, -7.763, 22.264], [-2.5, -4.389, 22.377], [-8.357, 4.377, 22.38], [-9.961, -3.784, 22.355], [-7.796, -0.868, 22.324], [-5.454, 2.33, 22.362], [-7.23, -5.978, 22.3], [-5.254, -2.745, 22.567], [-2.899, 0.579, 22.438]]}, "structure_relaxed_in_r2scan": {"lattice_angstrom": [[-8.029, 5.667, 0.0], [-4.015, -11.333, 0.0], [-1.997, -3.857, 41.989]], "species": ["Cu", "Cu", "Cu", "Te", "Cu", "Te", "Te", "Te", "Ga", "Te", "Te", "Te", "Cu", "Te", "Te", "Cu", "Cu", "Cu", "Cu", "As", "As", "Al", "As", "Al", "As", "As", "Al", "Al", "Al", "As", "As", "As", "As", "As", "Ga", "Ga", "Ga", "Ga", "Ga", "Al", "Al", "Al", "Al", "Al", "As", "As", "As", "As", "As", "Ga", "As", "Ga", "As", "Ga", "As", "Ga", "As", "Ga", "As", "Al", "Al", "Al", "Al", "Al", "As", "As", "As", "As", "As", "Ga", "As", "Ga", "As", "Ga", "As", "Ga", "As", "Ga", "As", "Al", "Al", "Al", "Al", "Al", "As", "As", "As", "As", "As", "Ga", "As", "Ga", "As", "Ga", "As", "Ga", "As", "Ga", "As", "Al", "Al", "Al", "Al", "Al", "As", "As", "As", "As", "As", "Ga", "As", "Ga", "As", "Ga", "As", "Ga", "As", "Ga", "As", "As", "As", "As", "As", "As", "Al", "Al", "Al", "Al", "Al", "Ga", "Ga", "Ga", "As", "As", "Ga", "Ga", "As", "As", "As", "As", "As", "Al", "As", "As", "As", "Al", "Al", "Al", "Al", "Cu", "Te", "Te", "Cu", "Cu", "Te", "Te", "Te", "Te", "Te", "Cu", "Te", "Te", "Al", "Cu", "Te", "Te", "Te", "Te", "Te", "Te", "Te", "Te", "Te", "Cu", "Cu", "Cu", "Cu", "Cu", "Cu", "Cu", "Cu", "Cu", "Cu", "Cu", "Cu", "Cu", "Cu", "Cu", "Cu", "Cu", "Cu", "Cu", "Te", "Te", "Te", "Te", "Te", "Te", "Te", "Te", "Te"], "cartesian_positions_angstrom": [[-9.905, -5.794, -19.514], [-7.662, -2.61, -19.73], [-3.469, -2.144, -15.687], [-4.341, -4.515, -16.264], [-6.308, 3.462, -15.505], [-8.303, -1.869, -16.124], [-8.869, 3.656, -15.933], [-7.862, -7.53, -16.012], [-5.792, -1.647, -15.347], [-1.633, -4.264, -14.042], [-10.194, -4.181, -14.382], [-2.411, 1.66, -14.544], [-4.128, -0.215, -14.164], [-6.15, 1.384, -14.08], [-6.29, -4.311, -14.1], [-8.38, -5.918, -14.13], [-7.943, 5.312, -14.244], [-7.922, -0.413, -14.096], [-3.971, -5.476, -13.93], [-7.99, 4.389, -12.061], [-3.951, -1.398, -12.116], [-1.916, -2.718, -11.873], [-8.007, -1.488, -12.018], [-10.062, -2.825, -12.085], [-8.072, -7.003, -12.056], [-3.999, -7.022, -12.159], [-6.081, -8.394, -12.151], [-6.035, 2.922, -11.896], [-5.928, -2.784, -11.876], [-1.988, -4.287, -10.002], [-6.02, 1.389, -9.999], [-2.004, 1.48, -10.126], [-10.035, -4.216, -10.046], [-6.003, -4.296, -9.979], [-3.978, 0.007, -10.092], [-4.005, -5.718, -10.072], [-8.016, -0.043, -10.033], [-8.027, 5.722, -10.04], [-8.049, -5.665, -10.037], [-1.999, -2.829, -8.025], [-10.027, -2.826, -8.032], [-6.026, -8.498, -8.06], [-5.995, -2.824, -8.02], [-6.024, 2.839, -8.024], [-3.994, -1.398, -8.046], [-8.014, -1.431, -8.007], [-8.029, 4.266, -8.038], [-4.008, -7.093, -8.026], [-8.033, -7.081, -8.02], [-8.029, -5.667, -6.022], [-6.022, 1.422, -6.022], [-8.029, 0.0, -6.022], [-10.037, -4.245, -6.022], [-4.015, -5.667, -6.022], [-6.022, -9.911, -6.022], [-4.015, 0.0, -6.022], [-6.022, -4.245, -6.022], [0.0, 0.0, -6.022], [-2.007, -4.245, -6.022], [-6.022, 2.833, -4.015], [-10.037, -2.833, -4.015], [-6.022, -8.5, -4.015], [-6.022, -2.833, -4.015], [-2.007, -2.833, -4.015], [-8.029, -7.089, -4.015], [-8.029, -1.422, -4.015], [-4.015, -7.089, -4.015], [-4.015, -1.422, -4.015], [-8.029, 4.245, -4.015], [-8.029, -5.667, -2.007], [-6.022, 1.422, -2.007], [-8.029, 0.0, -2.007], [-10.037, -4.245, -2.007], [-4.015, -5.667, -2.007], [-6.022, -9.911, -2.007], [-4.015, 0.0, -2.007], [-6.022, -4.245, -2.007], [0.0, 0.0, -2.007], [-2.007, -4.245, -2.007], [-6.022, 2.833, 0.0], [-10.037, -2.833, 0.0], [-6.022, -8.5, 0.0], [-6.022, -2.833, 0.0], [-2.007, -2.833, 0.0], [-8.029, -7.089, 0.0], [-8.029, -1.422, 0.0], [-4.015, -7.089, 0.0], [-4.015, -1.422, 0.0], [-8.029, 4.245, 0.0], [-8.029, -5.667, 2.007], [-6.022, 1.422, 2.007], [-8.029, 0.0, 2.007], [-10.037, -4.245, 2.007], [-4.015, -5.667, 2.007], [-6.022, -9.911, 2.007], [-4.015, 0.0, 2.007], [-6.022, -4.245, 2.007], [0.0, 0.0, 2.007], [-2.007, -4.245, 2.007], [-6.022, 2.833, 4.015], [-10.037, -2.833, 4.015], [-6.022, -8.5, 4.015], [-6.022, -2.833, 4.015], [-2.007, -2.833, 4.015], [-8.029, -7.089, 4.015], [-8.029, -1.422, 4.015], [-4.015, -7.089, 4.015], [-4.015, -1.422, 4.015], [-8.029, 4.245, 4.015], [-8.029, -5.667, 6.022], [-6.022, 1.422, 6.022], [-8.029, 0.0, 6.022], [-10.037, -4.245, 6.022], [-4.015, -5.667, 6.022], [-6.022, -9.911, 6.022], [-4.015, 0.0, 6.022], [-6.022, -4.245, 6.022], [0.0, 0.0, 6.022], [-2.007, -4.245, 6.022], [-8.042, -1.453, 7.97], [-4.018, -7.112, 7.988], [-8.045, -7.097, 8.008], [-8.034, 4.232, 7.998], [-4.007, -1.401, 8.074], [-2.01, -2.825, 8.04], [-6.008, -2.826, 8.016], [-10.052, -2.862, 8.046], [-6.042, -8.502, 8.028], [-6.025, 2.813, 8.049], [-8.101, 0.032, 9.882], [-3.956, -5.628, 9.908], [-8.061, -5.695, 10.007], [-2.015, -4.177, 10.103], [-6.029, -4.288, 9.977], [-8.074, 5.624, 9.998], [-3.988, 0.046, 10.091], [-10.086, -4.295, 10.065], [-6.044, 1.369, 10.083], [-1.992, 1.471, 10.074], [-8.111, -1.551, 11.737], [-3.908, -1.554, 12.038], [-6.01, -2.826, 11.915], [-3.962, -7.074, 11.879], [-8.092, 4.208, 11.956], [-8.073, -6.993, 12.044], [-10.056, -2.964, 12.135], [-1.884, -3.186, 12.447], [-6.038, 2.934, 11.962], [-6.081, -8.364, 12.037], [-10.388, -6.346, 13.615], [-8.53, 0.054, 13.682], [-3.565, -5.278, 13.76], [-8.066, -5.531, 13.904], [-0.756, -0.352, 13.917], [-6.151, -3.951, 14.242], [-4.317, -0.978, 14.663], [-10.083, -4.004, 14.624], [-5.575, -9.387, 14.358], [-6.346, 2.36, 14.621], [-8.968, -7.151, 15.554], [-1.89, -2.295, 15.148], [-6.676, -6.45, 16.184], [-3.921, 1.649, 15.301], [-8.631, -4.866, 16.707], [-4.794, -5.245, 18.856], [-2.66, -2.062, 18.798], [-4.652, -10.043, 18.747], [-10.211, -1.206, 18.632], [-7.98, 1.846, 18.721], [-9.767, -6.464, 18.665], [-7.4, -3.308, 18.645], [-5.247, -0.277, 18.66], [-7.486, -8.778, 17.785], [-10.011, -3.857, 18.738], [-5.677, -6.747, 20.658], [-3.777, -3.613, 20.58], [-1.635, -0.351, 20.473], [-3.558, -8.384, 20.352], [-8.745, 0.082, 20.41], [-6.884, 3.399, 20.489], [-8.467, -5.06, 20.42], [-6.558, -1.604, 20.506], [-3.879, 1.295, 20.198], [-3.156, -6.088, 21.036], [-1.353, -2.925, 20.835], [-11.171, -5.299, 20.68], [-8.983, -2.403, 20.716], [-6.358, 0.903, 20.664], [-8.057, -7.588, 20.568], [-6.22, -4.146, 20.91], [-4.05, -1.088, 20.956], [-5.785, -9.178, 21.051], [-4.394, -7.743, 22.775], [-2.456, -4.387, 22.776], [-8.247, 4.399, 22.599], [-9.966, -3.856, 22.585], [-7.82, -0.9, 22.682], [-5.354, 2.313, 22.617], [-7.155, -5.857, 22.612], [-5.154, -2.619, 22.69], [-2.882, 0.483, 22.69]]}}], "notes_on_the_results": {"notes": ["in 2 of its 3 cells the two crystals have mixed, so the interface isn't abrupt: the barrier there is that of the mixed layer found, and not of the contact's own crystal and face, and the interface energy includes the heat of that reaction, as far as this thin cell and short search let it go", "the search could add or remove atoms at the chemical potentials given, as if from a reservoir, and the interface energy includes what that gained; had the two crystals been their only source, with pure elements left over or the alloy's proportions shifted, the same cells would give 0.81 J/m², or less if those elements reacted in turn", "the learned potential has this contact's own cell up to 4% from r²SCAN's, so its choice of cells, and the strain energy that the interface energy rests on, are less sure"]}, "run_times": ["structure search with the learned potential PET-MAD, 3 runs (130 to 201 atoms): 574 to 1,329 s each on 16 vCPUs (AMD EPYC).", "r²SCAN relaxation in our DFT code, 2 runs (130 to 155 atoms): 365 to 397 s each on 16 vCPUs (AMD EPYC).", "r²SCAN single point in our DFT code (130 atoms): 1,383 s on 16 vCPUs (AMD EPYC).", "r²SCAN single point in our DFT code (155 atoms): 364 s on 16 vCPUs (Intel Xeon).", "r²SCAN relaxation in our DFT code (201 atoms): 998 s on 60 vCPUs (AMD EPYC).", "r²SCAN single point in our DFT code (201 atoms): 277 s on 60 vCPUs (AMD EPYC)."]}